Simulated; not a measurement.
{"series": "BF* → B* + F*, on the clean faces of conductors", "what_changes": "the face", "about": "These values are gathered from the members' own records, and the series may have further members that aren't given here. A pair of members is compared in the methods that have both. The methods disagree on it if two put it in opposite orders, each by more than any stated margin, and it's otherwise too close to tell if one is within that margin. Signs are counted likewise. A percentage is null where the mean size is within the margin. Agreement between methods doesn't show that they're right.", "quantities": [{"quantity": "the reaction's energy, in eV", "methods_and_checks": ["Plane-wave PAW DFT. rev-vdW-DF2 made the structures and vibrations, from starts that learned potentials proposed, and r²SCAN+rVV10, optB88-vdW and RPBE are single points on those structures. optB88-vdW is close kin to rev-vdW-DF2, so their agreement shows little, and RPBE has no dispersion, so it binds large fragments too weakly. A star marks what is adsorbed. Each fragment is alone in its cell on a clean face, where a film that grows is crowded and rough. Energies are electronic, with no zero-point energy unless they say so. Against 9 binding energies of H, O and small molecules on Ru, Rh and Ir, derived from measurements, the mean absolute error was 0.33 eV (29% of the mean size) in rev-vdW-DF2, 0.49 (43%) in r²SCAN+rVV10, 0.33 (29%) in optB88-vdW and 0.29 (25%) in RPBE. In rev-vdW-DF2, all of them were too strong. RPBE's error is mostly that of NH₃ and two alkanes, which it binds too weakly or not at all. In rev-vdW-DF2, 7 differences between them of over 0.2 eV (0.61 on average) were 25% off, and 100% had the right sign. So rev-vdW-DF2 missed our pass mark (0.2 eV and 25%, with differences under 50% off and 85% right in sign). Trends between faces are barely tested. No measured case had a halogen, a precursor or a large ligand, or was on Mo or a compound."], "members": [{"member": "Ir(100)", "rev-vdW-DF2": 1.22, "r²SCAN+rVV10": 1.08, "optB88-vdW": 1.23, "RPBE": 1.34}, {"member": "Ir(111)", "rev-vdW-DF2": 2.14, "r²SCAN+rVV10": 2.08, "optB88-vdW": 2.15, "RPBE": 2.25}, {"member": "Ir(211)", "rev-vdW-DF2": 0.95, "r²SCAN+rVV10": 0.82, "optB88-vdW": 0.99, "RPBE": 0.98}, {"member": "Mo(110)", "rev-vdW-DF2": 0.37, "r²SCAN+rVV10": 0.2, "optB88-vdW": 0.35, "RPBE": 0.55}, {"member": "Mo(111)", "rev-vdW-DF2": -0.12, "r²SCAN+rVV10": -0.18, "optB88-vdW": -0.16, "RPBE": -0.26}, {"member": "Mo(321)", "rev-vdW-DF2": -0.46, "r²SCAN+rVV10": -0.65, "optB88-vdW": -0.48, "RPBE": -0.44}, {"member": "Pt(111)", "rev-vdW-DF2": 2.71, "r²SCAN+rVV10": 2.63, "optB88-vdW": 2.74, "RPBE": 2.82}, {"member": "Rh(100)", "rev-vdW-DF2": 0.97, "r²SCAN+rVV10": 0.78, "optB88-vdW": 0.98, "RPBE": 1.07}, {"member": "Rh(111)", "rev-vdW-DF2": 2.02, "r²SCAN+rVV10": 1.85, "optB88-vdW": 2.03, "RPBE": 2.21}, {"member": "Rh(211)", "rev-vdW-DF2": 0.82, "r²SCAN+rVV10": 0.68, "optB88-vdW": 0.86, "RPBE": 0.84}, {"member": "Ru(0001)", "rev-vdW-DF2": 1.33, "r²SCAN+rVV10": 1.19, "optB88-vdW": 1.33, "RPBE": 1.51}, {"member": "W(110)", "rev-vdW-DF2": 0.43, "r²SCAN+rVV10": 0.28, "optB88-vdW": 0.42, "RPBE": 0.59}], "agreement": {"margin": 0.05, "all methods but RPBE": {"on_each_member's_sign": {"agree": 12, "disagree": 0}, "on_each_pair's_order": {"agree": 65, "disagree": 0, "too_close_to_tell": 1}}, "all methods": {"on_each_member's_sign": {"agree": 12, "disagree": 0}, "on_each_pair's_order": {"agree": 63, "disagree": 0, "too_close_to_tell": 3}}, "r²SCAN+rVV10 against rev-vdW-DF2": {"on_each_member's_sign": {"agree": 12, "disagree": 0}, "on_each_pair's_order": {"agree": 65, "disagree": 0, "too_close_to_tell": 1}, "mean_difference": -0.135, "mean_absolute_difference_as_percent_of_the_mean_size": 12.0, "mean_absolute_difference_in_changes_between_members_as_percent_of_their_mean_size": 4.8}, "optB88-vdW against rev-vdW-DF2": {"on_each_member's_sign": {"agree": 12, "disagree": 0}, "on_each_pair's_order": {"agree": 65, "disagree": 0, "too_close_to_tell": 1}, "mean_difference": 0.005, "mean_absolute_difference_as_percent_of_the_mean_size": 1.8, "mean_absolute_difference_in_changes_between_members_as_percent_of_their_mean_size": 2.6}, "RPBE against rev-vdW-DF2": {"on_each_member's_sign": {"agree": 12, "disagree": 0}, "on_each_pair's_order": {"agree": 63, "disagree": 0, "too_close_to_tell": 3}, "mean_difference": 0.09, "mean_absolute_difference_as_percent_of_the_mean_size": 10.0, "mean_absolute_difference_in_changes_between_members_as_percent_of_their_mean_size": 9.5}}}, {"quantity": "the barrier, as the rise from the reactants to the highest of them, the top and the products, in eV", "methods_and_checks": ["Plane-wave PAW DFT. rev-vdW-DF2 made the structures and vibrations, from starts that learned potentials proposed, and r²SCAN+rVV10, optB88-vdW and RPBE are single points on those structures. optB88-vdW is close kin to rev-vdW-DF2, so their agreement shows little, and RPBE has no dispersion, so it binds large fragments too weakly. A star marks what is adsorbed. Each fragment is alone in its cell on a clean face, where a film that grows is crowded and rough. Energies are electronic, with no zero-point energy unless they say so. Against 15 barriers of small molecules on Ru, Rh, Ir and NiAl, derived from measurements (three are those of functionals that match molecular beams, one of them RPBE), the mean absolute error was 0.41 eV (46% of the mean size) in rev-vdW-DF2, 0.50 (55%) in r²SCAN+rVV10, 0.35 (39%) in optB88-vdW and 0.16 (18%) in RPBE. On average rev-vdW-DF2 put the 7 from the gas 0.56 eV (77%) too low, the 5 splittings on the surface 0.29 eV (31%) too low and the 3 recombinations 0.28 eV (22%) too high. In rev-vdW-DF2, 29 differences between them of over 0.2 eV (0.87 on average) were 58% off, and 86% had the right sign. So rev-vdW-DF2 missed our pass mark (0.2 eV and 25%, with differences under 50% off and 85% right in sign). RPBE met it. Trends between faces are barely tested. No measured case had a halogen, a precursor or a large ligand, or was on Mo or a silicide."], "members": [{"member": "Ir(100)", "rev-vdW-DF2": 1.95, "r²SCAN+rVV10": 1.99, "optB88-vdW": 1.96, "RPBE": 1.99}, {"member": "Ir(111)", "rev-vdW-DF2": 2.66, "r²SCAN+rVV10": 2.61, "optB88-vdW": 2.67, "RPBE": 2.81}, {"member": "Ir(211)", "rev-vdW-DF2": 1.66, "r²SCAN+rVV10": 1.65, "optB88-vdW": 1.68, "RPBE": 1.72}, {"member": "Mo(110)", "rev-vdW-DF2": 1.44, "r²SCAN+rVV10": 1.48, "optB88-vdW": 1.44, "RPBE": 1.54}, {"member": "Mo(111)", "rev-vdW-DF2": 0.68, "r²SCAN+rVV10": 0.7, "optB88-vdW": 0.67, "RPBE": 0.7}, {"member": "Mo(321)", "rev-vdW-DF2": 0.63, "r²SCAN+rVV10": 0.58, "optB88-vdW": 0.63, "RPBE": 0.69}, {"member": "Pt(111)", "rev-vdW-DF2": 3.05, "r²SCAN+rVV10": 2.99, "optB88-vdW": 3.08, "RPBE": 3.2}, {"member": "Rh(100)", "rev-vdW-DF2": 1.72, "r²SCAN+rVV10": 1.66, "optB88-vdW": 1.74, "RPBE": 1.8}, {"member": "Rh(111)", "rev-vdW-DF2": 2.58, "r²SCAN+rVV10": 2.55, "optB88-vdW": 2.58, "RPBE": 2.69}, {"member": "Rh(211)", "rev-vdW-DF2": 1.62, "r²SCAN+rVV10": 1.61, "optB88-vdW": 1.63, "RPBE": 1.67}, {"member": "Ru(0001)", "rev-vdW-DF2": 1.99, "r²SCAN+rVV10": 1.96, "optB88-vdW": 1.99, "RPBE": 2.09}, {"member": "W(110)", "rev-vdW-DF2": 1.37, "r²SCAN+rVV10": 1.39, "optB88-vdW": 1.36, "RPBE": 1.47}], "agreement": {"margin": 0.05, "all methods but RPBE": {"on_each_member's_sign": {"agree": 12, "disagree": 0}, "on_each_pair's_order": {"agree": 61, "disagree": 0, "too_close_to_tell": 5}}, "all methods": {"on_each_member's_sign": {"agree": 12, "disagree": 0}, "on_each_pair's_order": {"agree": 61, "disagree": 0, "too_close_to_tell": 5}}, "r²SCAN+rVV10 against rev-vdW-DF2": {"on_each_member's_sign": {"agree": 12, "disagree": 0}, "on_each_pair's_order": {"agree": 61, "disagree": 0, "too_close_to_tell": 5}, "mean_difference": -0.015, "mean_absolute_difference_as_percent_of_the_mean_size": 2.0, "mean_absolute_difference_in_changes_between_members_as_percent_of_their_mean_size": 5.1}, "optB88-vdW against rev-vdW-DF2": {"on_each_member's_sign": {"agree": 12, "disagree": 0}, "on_each_pair's_order": {"agree": 63, "disagree": 0, "too_close_to_tell": 3}, "mean_difference": 0.00667, "mean_absolute_difference_as_percent_of_the_mean_size": 0.6, "mean_absolute_difference_in_changes_between_members_as_percent_of_their_mean_size": 1.7}, "RPBE against rev-vdW-DF2": {"on_each_member's_sign": {"agree": 12, "disagree": 0}, "on_each_pair's_order": {"agree": 63, "disagree": 0, "too_close_to_tell": 3}, "mean_difference": 0.085, "mean_absolute_difference_as_percent_of_the_mean_size": 4.8, "mean_absolute_difference_in_changes_between_members_as_percent_of_their_mean_size": 5.6}}}]}